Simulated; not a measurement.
{"formula": "AgIn5S8", "space_group": "F-43m", "property": "piezoelectric response", "method": {"name": "r²SCAN, from the Berry phases and stresses of strained cells, the Born charges and the vibrations at Γ, at 0 K", "program": "dft", "known_error": "In our tests of r²SCAN on three crystals like wurtzite, d₃₃ was 2 to 20% from the measured one, and a soft crystal's coefficients, or those whose electrons' and atoms' parts largely cancel, can be much further off."}, "notes": ["The coefficients are the independent ones of one domain, in Voigt's notation, with x along a and y in the plane of a and b. e is for a held strain, and d for a free crystal. Both change sign in the inverted crystal.", "The remaining notes are on the crystal's structure and ground state.", "r²SCAN puts Cu's and Ag's filled d levels too high, so such a compound's gap is typically 0.6 to 1.1 eV too narrow, and can close."], "caution": "The crystal's structure or ground state is in some doubt; see the notes after the results.", "values": {"largest_longitudinal_e_C_per_m2": 0.16, "largest_longitudinal_d_pC_per_N": 2.3, "largest_shear_d_pC_per_N": 4.0, "size_of_hydrostatic_d_pC_per_N": 0.0, "largest_longitudinal_g_mV_m_per_N": 19.7, "largest_thickness_coupling_k2_percent": 0.2, "largest_shear_thickness_coupling_k2_percent": 0.5, "largest_clamped_film_e31f_C_per_m2": 0.15, "largest_harvesting_figure_GPa": 0.19, "e_C_per_m2": {"e14": -0.14}, "d_pC_per_N": {"d14": -4.0}, "elastic_constants_GPa": {"C11": 87.6, "C12": 65.5, "C44": 35.3}}, "structure": {"cell": {"a": 10.882}, "sites": [["Ag", "4a", 0, 0, 0], ["In", "4c", 0.25, 0.25, 0.25], ["In", "16e", 0.6309, 0.6309, 0.6309], ["S", "16e", 0.3839, 0.3839, 0.3839], ["S", "16e", 0.8676, 0.8676, 0.8676]], "relaxed_in": "r²SCAN", "starting_structure": "a calculated one from the Materials Project"}, "ground_state": {"method": "r²SCAN", "program": "dft", "energy_above_hull_meV_per_atom": 0, "magnetic_order": "none"}, "notes_on_the_results": {"notes": ["The longitudinal e is largest in size along [111], at −0.16 C/m². Of that, −0.09 comes from the electrons with the atoms held, and −0.07 from the atoms' shifts, to which the vibration at 90 cm⁻¹ (70% In, 19% Ag and 11% S, by kinetic energy) gives −0.05.", "A plate's most nearly longitudinal thickness vibration has a coupling k² of up to 0.2%, with the plate's normal along [111]. Along it, the static permittivity with the cell held is 13.1, and the stiffness against stretching is 120 GPa. A shear thickness vibration's k² is up to 0.5%, with the normal along [110]. Its motion is along (x, y, z) = (0.00, 0.00, 1.00), with an e of 0.14 C/m² in size and a stiffness at zero field of 35.3 GPa. The static permittivity along that normal is 13.1.", "In a film that its substrate holds in the plane, the transverse coefficient e₃₁,f, which is the charge on its faces for a stretch in the plane, is up to 0.15 C/m² in size, with the film's normal along [111]. With that normal, e₃₁,f is +0.15 C/m² for any stretch in the plane. Of the +0.15, +0.09 comes from the electrons with the atoms held, and +0.06 from the atoms' shifts, to which the vibration at 90 cm⁻¹ (70% In, 19% Ag and 11% S, by kinetic energy) gives +0.05. The harvesting figure e₃₁,f²/ε is up to 0.19 GPa, with the normal along (x, y, z) = (0.58, 0.58, 0.56), where the film's relative permittivity is 13.2.", "In size, the largest longitudinal d is 2.3 pC/N, along [111]. The largest voltage coefficient g of a plate with electrodes on its faces, which is d over the free crystal's permittivity, both along its normal, is 19.7 mV m/N, along [111]. The largest shear coefficient of any cut is 4.0 pC/N in size, with the field along [001], and the shear in the plane normal to the field. The crystal isn't polar, so an equal pressure on all sides gives no polarisation.", "The remaining notes are on the crystal's structure and ground state.", "Learned potentials relaxed some other structures of this formula and put them higher, and DFT didn't calculate them, so one may still be lower."]}, "run_times": {"this_property": ["r²SCAN DFPT Γ-point phonons, permittivity and Born charges with their ground state (14 atoms, 5×5×5 k-mesh, further k-points of its own for the field's response): 62 s on 16 vCPUs (AMD EPYC).", "r²SCAN single point with Berry-phase polarisation, 3 runs (14 atoms, 6×6×6 k-mesh): 21 to 46 s each on 4 vCPUs (AMD EPYC), summing to 1.8 min.", "Together these used 24 vCPU-minutes."]}}